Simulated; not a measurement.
{"series": "Crystals in Pnma with 4 La, 4 Pt and 4 X in the primitive cell: Hall coefficients", "what_changes": "the element X, and at times its site or the structure's type", "about": "These values are gathered from the members' own records, and the series may have further members that aren't given here. A pair of members is compared in the methods that have both. The methods disagree on it if two put it in opposite orders, each by more than any stated margin, and it's otherwise too close to tell if one is within that margin. Signs are counted likewise. A percentage is null where the mean size is within the margin. Agreement between methods doesn't show that they're right.", "quantities": [{"quantity": "the mean weak-field Hall coefficient at 295 K, for equal mean free paths, in 1e-10 m³/C", "methods_and_checks": ["Plane-wave PAW DFT, on perfect crystals at zero pressure, some of which may really be disordered, or stable only at another pressure or temperature. The main method is r²SCAN. Every method takes the main one's 0 K lattice. The transport is semiclassical, and the scattering isn't calculated: all states are assumed to have equal paths. The mean is a third of the Hall tensor's trace, and is negative for electrons. Our Hall coefficients missed their lab check, which was fixed beforehand for equal paths. In 15 nonmagnetic compounds at room temperature, two of them silicides and none an aluminide, the main method's differed from the measured ones by a median 59%, with one sign wrong, and 5 of 14 elements' signs were wrong too. For equal times the compounds' differed by 57%, with no sign wrong. With the phonons' own scattering they differed by 39%, with no sign wrong, in the 14 that gave a value. Most of the measurements are of films or were read off figures, and three doubtful ones were left out. Other studies of three of our worst misses, which we looked for only afterwards, differ from those used by up to tenfold and lie nearer to ours, so these figures may overstate our errors up to twofold."], "members": [{"member": "LaPtAl (Pnma)", "note": "The mean Hall coefficient's sign depends on the scattering: r²SCAN's for equal paths is the opposite of that for equal times, and so may be wrong. In r²SCAN its bands' parts of the mean Hall coefficient for equal paths nearly cancel, so unequal scattering could change even its sign.", "r²SCAN": -5.22, "PBEsol": -4.63, "LAK": -4.99, "HSE06": -3.66, "r²SCAN with spin–orbit coupling": -6.89}, {"member": "LaPtGa (Pnma)", "note": "In HSE06 the program warned of a possible lower state, with a gap or unpaired spins, though true metals can get that warning too. None was searched for. The mean Hall coefficient's sign depends on the scattering: r²SCAN's for equal paths is the opposite of that for equal times, and so may be wrong. In r²SCAN its bands' parts of the mean Hall coefficient for equal paths nearly cancel, so unequal scattering could change even its sign.", "r²SCAN": -1.69, "PBEsol": -0.794, "LAK": -2.04, "HSE06": -1.58, "r²SCAN with spin–orbit coupling": -1.12}, {"member": "LaPtSn (Pnma)", "note": "In HSE06 the program warned of a possible lower state, with a gap or unpaired spins, though true metals can get that warning too. None was searched for. The mean Hall coefficient's sign depends on the scattering: r²SCAN's for equal paths is the opposite of that for equal times, and so may be wrong. In r²SCAN its bands' parts of the mean Hall coefficient for equal paths nearly cancel, so unequal scattering could change even its sign. In r²SCAN its ρλ differs 2.2-fold between directions, so a polycrystal's Hall coefficient can lie far from this mean.", "r²SCAN": -0.18, "PBEsol": 0.043, "LAK": -0.008, "HSE06": 1.11, "r²SCAN with spin–orbit coupling": 0.06}], "agreement": {"margin": 0.05, "all methods": {"on_each_member's_sign": {"agree": 2, "disagree": 1}, "on_each_pair's_order": {"agree": 3, "disagree": 0}}, "PBEsol against r²SCAN": {"on_each_member's_sign": {"agree": 2, "disagree": 0, "too_close_to_tell": 1}, "on_each_pair's_order": {"agree": 3, "disagree": 0}, "mean_difference": 0.57, "mean_absolute_difference_as_percent_of_the_mean_size": 24.1, "mean_absolute_difference_in_changes_between_members_as_percent_of_their_mean_size": 13.4}, "LAK against r²SCAN": {"on_each_member's_sign": {"agree": 2, "disagree": 0, "too_close_to_tell": 1}, "on_each_pair's_order": {"agree": 3, "disagree": 0}, "mean_difference": 0.0173, "mean_absolute_difference_as_percent_of_the_mean_size": 10.6, "mean_absolute_difference_in_changes_between_members_as_percent_of_their_mean_size": 11.5}, "HSE06 against r²SCAN": {"on_each_member's_sign": {"agree": 2, "disagree": 1}, "on_each_pair's_order": {"agree": 3, "disagree": 0}, "mean_difference": 0.987, "mean_absolute_difference_as_percent_of_the_mean_size": 41.7, "mean_absolute_difference_in_changes_between_members_as_percent_of_their_mean_size": 28.8}, "r²SCAN with spin–orbit coupling against r²SCAN": {"on_each_member's_sign": {"agree": 2, "disagree": 1}, "on_each_pair's_order": {"agree": 3, "disagree": 0}, "mean_difference": -0.287, "mean_absolute_difference_as_percent_of_the_mean_size": 35.0, "mean_absolute_difference_in_changes_between_members_as_percent_of_their_mean_size": 44.4}}}, {"quantity": "the mean weak-field Hall coefficient at 295 K, for equal relaxation times, in 1e-10 m³/C", "methods_and_checks": ["Plane-wave PAW DFT, on perfect crystals at zero pressure, some of which may really be disordered, or stable only at another pressure or temperature. The main method is r²SCAN. Every method takes the main one's 0 K lattice. The transport is semiclassical, and the scattering isn't calculated: all states are assumed to have equal times. The mean is a third of the Hall tensor's trace, and is negative for electrons. Our Hall coefficients missed their lab check, which was fixed beforehand for equal paths. In 15 nonmagnetic compounds at room temperature, two of them silicides and none an aluminide, the main method's differed from the measured ones by a median 59%, with one sign wrong, and 5 of 14 elements' signs were wrong too. For equal times the compounds' differed by 57%, with no sign wrong. With the phonons' own scattering they differed by 39%, with no sign wrong, in the 14 that gave a value. Most of the measurements are of films or were read off figures, and three doubtful ones were left out. Other studies of three of our worst misses, which we looked for only afterwards, differ from those used by up to tenfold and lie nearer to ours, so these figures may overstate our errors up to twofold."], "members": [{"member": "LaPtAl (Pnma)", "note": "The mean Hall coefficient's sign depends on the scattering: r²SCAN's for equal paths is the opposite of that for equal times, and so may be wrong. In r²SCAN its bands' parts of the mean Hall coefficient for equal paths nearly cancel, so unequal scattering could change even its sign.", "r²SCAN": 2.32, "PBEsol": 2.94, "LAK": 2.14, "HSE06": 2.09, "r²SCAN with spin–orbit coupling": 3.98}, {"member": "LaPtGa (Pnma)", "note": "In HSE06 the program warned of a possible lower state, with a gap or unpaired spins, though true metals can get that warning too. None was searched for. The mean Hall coefficient's sign depends on the scattering: r²SCAN's for equal paths is the opposite of that for equal times, and so may be wrong. In r²SCAN its bands' parts of the mean Hall coefficient for equal paths nearly cancel, so unequal scattering could change even its sign.", "r²SCAN": 1.55, "PBEsol": 1.59, "LAK": 1.84, "HSE06": 1.31, "r²SCAN with spin–orbit coupling": 3.36}, {"member": "LaPtSn (Pnma)", "note": "In HSE06 the program warned of a possible lower state, with a gap or unpaired spins, though true metals can get that warning too. None was searched for. The mean Hall coefficient's sign depends on the scattering: r²SCAN's for equal paths is the opposite of that for equal times, and so may be wrong. In r²SCAN its bands' parts of the mean Hall coefficient for equal paths nearly cancel, so unequal scattering could change even its sign. In r²SCAN its ρλ differs 2.2-fold between directions, so a polycrystal's Hall coefficient can lie far from this mean.", "r²SCAN": 2.99, "PBEsol": 2.33, "LAK": 3.35, "HSE06": 3.77, "r²SCAN with spin–orbit coupling": 3.8}], "agreement": {"margin": 0.05, "all methods": {"on_each_member's_sign": {"agree": 3, "disagree": 0}, "on_each_pair's_order": {"agree": 2, "disagree": 1}}, "PBEsol against r²SCAN": {"on_each_member's_sign": {"agree": 3, "disagree": 0}, "on_each_pair's_order": {"agree": 2, "disagree": 1}, "mean_difference": 0.0, "mean_absolute_difference_as_percent_of_the_mean_size": 19.2, "mean_absolute_difference_in_changes_between_members_as_percent_of_their_mean_size": 88.9}, "LAK against r²SCAN": {"on_each_member's_sign": {"agree": 3, "disagree": 0}, "on_each_pair's_order": {"agree": 3, "disagree": 0}, "mean_difference": 0.157, "mean_absolute_difference_as_percent_of_the_mean_size": 12.1, "mean_absolute_difference_in_changes_between_members_as_percent_of_their_mean_size": 37.5}, "HSE06 against r²SCAN": {"on_each_member's_sign": {"agree": 3, "disagree": 0}, "on_each_pair's_order": {"agree": 3, "disagree": 0}, "mean_difference": 0.103, "mean_absolute_difference_as_percent_of_the_mean_size": 18.2, "mean_absolute_difference_in_changes_between_members_as_percent_of_their_mean_size": 70.8}, "r²SCAN with spin–orbit coupling against r²SCAN": {"on_each_member's_sign": {"agree": 3, "disagree": 0}, "on_each_pair's_order": {"agree": 2, "disagree": 1}, "mean_difference": 1.43, "mean_absolute_difference_as_percent_of_the_mean_size": 62.4, "mean_absolute_difference_in_changes_between_members_as_percent_of_their_mean_size": 69.4}}}, {"quantity": "the transverse magnetoresistance at 295 K, in 10 T and for a path of 10 nm, in %", "methods_and_checks": ["Plane-wave PAW DFT, on perfect crystals at zero pressure, some of which may really be disordered, or stable only at another pressure or temperature. The main method is r²SCAN. Every method takes the main one's 0 K lattice. The transport is semiclassical, and the scattering isn't calculated: all states are assumed to have equal paths. It's a mean over three axes at right angles, and has no lab check."], "members": [{"member": "LaPtAl (Pnma)", "r²SCAN": 3.6, "PBEsol": 3.7, "LAK": 3.6, "HSE06": 3.6, "r²SCAN with spin–orbit coupling": 4.0}, {"member": "LaPtGa (Pnma)", "note": "In HSE06 the program warned of a possible lower state, with a gap or unpaired spins, though true metals can get that warning too. None was searched for.", "r²SCAN": 3.2, "PBEsol": 3.3, "LAK": 3.1, "HSE06": 3.1, "r²SCAN with spin–orbit coupling": 3.7}, {"member": "LaPtSn (Pnma)", "note": "In HSE06 the program warned of a possible lower state, with a gap or unpaired spins, though true metals can get that warning too. None was searched for.", "r²SCAN": 2.4, "PBEsol": 2.4, "LAK": 2.5, "HSE06": 2.4, "r²SCAN with spin–orbit coupling": 3.2}], "agreement": {"margin": 0.01, "all methods": {"on_each_member's_sign": {"agree": 3, "disagree": 0}, "on_each_pair's_order": {"agree": 3, "disagree": 0}}, "PBEsol against r²SCAN": {"on_each_member's_sign": {"agree": 3, "disagree": 0}, "on_each_pair's_order": {"agree": 3, "disagree": 0}, "mean_difference": 0.0667, "mean_absolute_difference_as_percent_of_the_mean_size": 2.2, "mean_absolute_difference_in_changes_between_members_as_percent_of_their_mean_size": 8.3}, "LAK against r²SCAN": {"on_each_member's_sign": {"agree": 3, "disagree": 0}, "on_each_pair's_order": {"agree": 3, "disagree": 0}, "mean_difference": 0.0, "mean_absolute_difference_as_percent_of_the_mean_size": 2.2, "mean_absolute_difference_in_changes_between_members_as_percent_of_their_mean_size": 16.7}, "HSE06 against r²SCAN": {"on_each_member's_sign": {"agree": 3, "disagree": 0}, "on_each_pair's_order": {"agree": 3, "disagree": 0}, "mean_difference": -0.0333, "mean_absolute_difference_as_percent_of_the_mean_size": 1.1, "mean_absolute_difference_in_changes_between_members_as_percent_of_their_mean_size": 8.3}, "r²SCAN with spin–orbit coupling against r²SCAN": {"on_each_member's_sign": {"agree": 3, "disagree": 0}, "on_each_pair's_order": {"agree": 3, "disagree": 0}, "mean_difference": 0.567, "mean_absolute_difference_as_percent_of_the_mean_size": 18.5, "mean_absolute_difference_in_changes_between_members_as_percent_of_their_mean_size": 33.3}}}]}